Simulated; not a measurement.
{"material": "monolayer SnSe on TiN(110)", "family": "contacts to monolayer semiconductors", "design": {"channel": "SnSe", "contact": "TiN", "face": "(110)"}, "system": "monolayer SnSe on TiN(110)", "channel": "SnSe", "contact": "TiN", "contact_structure": "rock salt", "contact_face": "(110)", "method": "One unstrained sheet on a slab of the contact, relaxed in r²SCAN+rVV10 by our DFT code, with 0.1 eV of Gaussian smearing, from a structure that the learned potential PET-MAD had chosen and relaxed. The Fermi level and the electrostatic potential are from r²SCAN+rVV10 single points in our DFT code. The work of separation is from r²SCAN+rVV10 single points on the whole and its two parts, in our DFT code. The free sheet's HSE06 band edges, from our DFT code, with corrections for spin–orbit coupling and the k-mesh from r²SCAN+rVV10 in VASP 6.6.1 (our patched build), are placed by the electrostatic potential at the sheet's innermost atoms. The values are the cells' weighted mean.", "check_against_measurements": {"summary": "Against published spectra of 18 monolayers on clean conductors (such as those of Bruix et al.), hole barriers were 0.20 eV off (root mean square, and 0.64 at worst), and the change from one channel to another 0.13 eV off, while three monolayer transistors' electron barriers (Xing et al. and Liu et al.) were 0.16 to 0.63 eV under the calculated ones. The change from one contact to another is much less sure: in those spectra it was 0.23 eV off, no better than predicting no change (0.20), and in devices, mostly of thicker flakes that were calculated as one sheet, it was 0.34 eV off against 0.42, a gain that rests on one laboratory's series, with only 5 of 14 large calculated changes measured at half their size or more. One more measured contact gave no result, as its relaxation didn't settle. A later comparison, with one spectrum each of MoSSe, WSSe, PtTe₂, phosphorene, arsenene and PbI₂ (such as that of Sakano et al.), was worse: their hole barriers were 0.38 eV off (0.73 for phosphorene), and a change of channel 0.41 eV, against 0.73 for predicting none. Beyond those, only the dichalcogenides of Mo and W, PtSe₂, InSe and GaSe were compared. The other properties, the metallic compounds and most of the other contacts weren't.", "properties": {"electron barrier": {"bar": "missed, with an error of 0.23 eV in a change of contact in spectra, against 0.20 for predicting no change, though it met the bar in devices and, over all the spectra, for a change of channel", "least_change_taken_as_resolved": "0.45 eV"}, "hole barrier": {"bar": "missed, with an error of 0.23 eV in a change of contact in spectra, against 0.20 for predicting no change, though it met the bar in devices and, over all the spectra, for a change of channel", "least_change_taken_as_resolved": "0.45 eV"}}, "failed": {"a barrier's change between two contacts, against spectra": "an error in a change of 0.23 eV, against a bar of 0.40 and 0.20 for predicting no change, though it beat that against devices"}}, "limits": "This is an ideal, clean and static contact to an undoped sheet, unlike a metal that is evaporated straight onto one. The free sheet's edges are moved rigidly, which leaves out the contact's screening of the gap and the mixing of their states. Barriers read from transistors can be far lower. Only pure Fe, Co and Ni have spin, and no charge density wave is looked for, though a contact's free top layer can relax into one. The sheet can shift one thin slab's work function by up to about 0.3 eV.", "caution": "Some of these results are doubtful; see the notes after them.", "definitions": "The electron barrier is the sheet's conduction edge less the Fermi level, and the hole barrier the Fermi level less its valence edge. The spacing is between the two facing planes of atoms. Each element of the sheet's lower face counts as a plane of its own, and the spacing is to the mean height of whichever lies lower. The work of separation parts the two without letting either relax.", "free_sheet": {"structure": "puckered", "lattice_A": [4.163, 4.5], "ionisation_energy_eV": 4.752, "electron_affinity_eV": 3.206}, "values": {"electron_barrier_eV": 0.714, "hole_barrier_eV": 0.832, "work_function_of_slab_underside_eV": 3.053, "vacuum_level_change_on_adding_sheet_eV": 1.601, "rigid_work_of_separation_J_per_m2": 3.224, "spacing_between_outer_planes_A": 2.179}, "cells": [{"contact_thickness": "6 planes", "contact_strains": [0.0043, -0.0146], "area_A2": 37.47, "weight": 0.5, "values": {"electron_barrier_eV": 0.72, "hole_barrier_eV": 0.825, "work_function_of_slab_underside_eV": 3.013, "vacuum_level_change_on_adding_sheet_eV": 1.646, "rigid_work_of_separation_J_per_m2": 3.167, "spacing_between_outer_planes_A": 2.18}, "largest_force_eV_per_A": 0.038, "structure_from_learned_potential": {"cell_A": [[4.163, 0.0, 0.0], [0.0, 9.0, 0.0], [0.0, 0.0, 26.834]], "symbols": ["Sn", "Sn", "Se", "Se", "Sn", "Sn", "Se", "Se", "Ti", "Ti", "Ti", "N", "N", "N", "Ti", "Ti", "Ti", "N", "N", "N", "Ti", "Ti", "Ti", "N", "N", "N", "Ti", "Ti", "Ti", "N", "N", "N", "Ti", "Ti", "Ti", "N", "N", "N", "Ti", "Ti", "Ti", "N", "N", "N"], "positions_A": [[2.084, 1.504, 16.15], [4.166, 3.516, 19.615], [2.086, 1.767, 19.525], [4.165, 4.086, 16.679], [2.081, 5.999, 16.952], [4.158, 8.182, 19.59], [2.08, 6.369, 19.834], [4.166, 7.895, 16.665], [0.004, 0.042, 14.384], [0.002, 2.956, 14.386], [0.002, 6.0, 14.429], [2.084, 5.997, 14.492], [2.083, 0.016, 14.377], [2.083, 2.978, 14.377], [2.083, 7.497, 13.066], [2.082, 1.498, 12.959], [2.083, 4.502, 13.067], [4.165, 4.503, 13.007], [4.165, 7.496, 13.006], [4.164, 1.499, 12.949], [4.163, 6.0, 11.498], [4.163, 0.0, 11.498], [4.163, 3.0, 11.498], [2.082, 3.0, 11.461], [2.082, 6.0, 11.461], [2.082, 0.0, 11.461], [2.082, 4.5, 9.948], [2.082, 7.5, 9.948], [2.082, 1.5, 9.948], [0.0, 1.5, 9.987], [0.0, 4.5, 9.987], [0.0, 7.5, 9.987], [4.163, 3.0, 8.402], [4.163, 6.0, 8.402], [4.163, 0.0, 8.402], [2.082, 0.0, 8.449], [2.082, 3.0, 8.449], [2.082, 6.0, 8.449], [2.082, 1.5, 7.159], [2.082, 4.5, 7.159], [2.082, 7.5, 7.159], [4.163, 7.5, 7.0], [4.163, 1.5, 7.0], [4.163, 4.5, 7.0]]}, "structure_after_dft": {"cell_A": [[4.163, 0.0, 0.0], [0.0, 9.0, 0.0], [0.0, 0.0, 26.834]], "symbols": ["Sn", "Sn", "Se", "Se", "Sn", "Sn", "Se", "Se", "Ti", "Ti", "Ti", "N", "N", "N", "Ti", "Ti", "Ti", "N", "N", "N", "Ti", "Ti", "Ti", "N", "N", "N", "Ti", "Ti", "Ti", "N", "N", "N", "Ti", "Ti", "Ti", "N", "N", "N", "Ti", "Ti", "Ti", "N", "N", "N"], "positions_A": [[2.082, 1.618, 16.119], [4.163, 4.648, 19.317], [2.083, 3.086, 19.99], [4.165, 4.264, 16.539], [2.08, 6.593, 17.979], [4.163, 9.884, 18.846], [2.082, 8.415, 19.955], [4.163, 7.758, 16.591], [0.0, 0.012, 14.35], [0.0, 3.007, 14.377], [0.0, 5.961, 14.494], [2.082, 6.003, 14.358], [2.082, 0.046, 14.385], [2.082, 2.954, 14.346], [2.082, 7.487, 13.065], [2.082, 1.486, 12.897], [2.082, 4.512, 13.048], [4.163, 4.502, 12.993], [4.163, 7.494, 12.999], [4.163, 1.504, 12.955], [4.163, 6.0, 11.498], [4.163, 0.0, 11.498], [4.163, 3.0, 11.498], [2.082, 3.0, 11.447], [2.082, 6.0, 11.447], [2.082, 0.0, 11.447], [2.082, 4.5, 9.936], [2.082, 7.5, 9.936], [2.082, 1.5, 9.936], [0.0, 1.5, 9.972], [0.0, 4.5, 9.972], [0.0, 7.5, 9.972], [4.163, 3.0, 8.364], [4.163, 6.0, 8.364], [4.163, 0.0, 8.364], [2.082, 0.0, 8.446], [2.082, 3.0, 8.446], [2.082, 6.0, 8.446], [2.082, 1.5, 7.141], [2.082, 4.5, 7.141], [2.082, 7.5, 7.141], [4.163, 7.5, 6.992], [4.163, 1.5, 6.992], [4.163, 4.5, 6.992]]}}, {"contact_thickness": "7 planes", "contact_strains": [0.0043, -0.0146], "area_A2": 37.47, "weight": 0.5, "values": {"electron_barrier_eV": 0.707, "hole_barrier_eV": 0.838, "work_function_of_slab_underside_eV": 3.094, "vacuum_level_change_on_adding_sheet_eV": 1.556, "rigid_work_of_separation_J_per_m2": 3.281, "spacing_between_outer_planes_A": 2.178}, "largest_force_eV_per_A": 0.03, "structure_from_learned_potential": {"cell_A": [[4.163, 0.0, 0.0], [0.0, 9.0, 0.0], [0.0, 0.0, 28.343]], "symbols": ["Sn", "Sn", "Se", "Se", "Sn", "Sn", "Se", "Se", "Ti", "Ti", "Ti", "N", "N", "N", "Ti", "Ti", "Ti", "N", "N", "N", "Ti", "Ti", "Ti", "N", "N", "N", "Ti", "Ti", "Ti", "N", "N", "N", "Ti", "Ti", "Ti", "N", "N", "N", "Ti", "Ti", "Ti", "N", "N", "N", "Ti", "Ti", "Ti", "N", "N", "N"], "positions_A": [[2.082, 7.504, 17.655], [4.166, 9.526, 21.119], [2.087, 7.777, 21.025], [4.167, 10.088, 18.184], [2.082, 12.001, 18.458], [4.162, 14.19, 21.098], [2.083, 12.378, 21.343], [4.166, 13.896, 18.172], [0.002, -0.044, 15.895], [0.002, 2.999, 15.94], [0.004, 6.042, 15.893], [2.084, 6.016, 15.884], [2.084, -0.023, 15.884], [2.083, 2.997, 16.003], [2.082, 7.498, 14.464], [2.082, 1.502, 14.569], [2.083, 4.496, 14.568], [4.165, 4.495, 14.517], [4.165, 7.5, 14.46], [4.165, 1.502, 14.518], [4.163, 6.0, 13.008], [4.163, 0.0, 13.008], [4.163, 3.0, 13.008], [2.082, 3.0, 12.967], [2.082, 6.0, 12.967], [2.082, 0.0, 12.967], [2.082, 4.5, 11.477], [2.082, 7.5, 11.477], [2.082, 1.5, 11.477], [0.0, 1.5, 11.476], [0.0, 4.5, 11.476], [0.0, 7.5, 11.476], [4.163, 3.0, 9.948], [4.163, 6.0, 9.948], [4.163, 0.0, 9.948], [2.082, 0.0, 9.988], [2.082, 3.0, 9.988], [2.082, 6.0, 9.988], [2.082, 1.5, 8.406], [2.082, 4.5, 8.406], [2.082, 7.5, 8.406], [4.163, 7.5, 8.449], [4.163, 1.5, 8.449], [4.163, 4.5, 8.449], [0.0, 0.0, 7.16], [0.0, 3.0, 7.16], [0.0, 6.0, 7.16], [2.082, 6.0, 7.0], [2.082, 0.0, 7.0], [2.082, 3.0, 7.0]]}, "structure_after_dft": {"cell_A": [[4.163, 0.0, 0.0], [0.0, 9.0, 0.0], [0.0, 0.0, 28.343]], "symbols": ["Sn", "Sn", "Se", "Se", "Sn", "Sn", "Se", "Se", "Ti", "Ti", "Ti", "N", "N", "N", "Ti", "Ti", "Ti", "N", "N", "N", "Ti", "Ti", "Ti", "N", "N", "N", "Ti", "Ti", "Ti", "N", "N", "N", "Ti", "Ti", "Ti", "N", "N", "N", "Ti", "Ti", "Ti", "N", "N", "N", "Ti", "Ti", "Ti", "N", "N", "N"], "positions_A": [[2.083, 7.607, 17.635], [4.163, 10.688, 20.864], [2.08, 9.129, 21.544], [4.163, 10.276, 18.07], [2.082, 12.626, 19.528], [4.169, 15.959, 20.336], [2.084, 14.475, 21.454], [4.163, 13.757, 18.109], [-0.0, 0.016, 15.923], [-0.0, 2.968, 16.023], [-0.0, 6.014, 15.882], [2.081, 6.051, 15.904], [2.081, -0.049, 15.867], [2.081, 3.006, 15.87], [2.082, 7.492, 14.391], [2.082, 1.507, 14.555], [2.081, 4.499, 14.56], [4.163, 4.501, 14.522], [4.163, 7.507, 14.486], [4.163, 1.5, 14.518], [4.163, 6.0, 13.009], [4.163, 0.0, 13.009], [4.163, 3.0, 13.009], [2.082, 3.0, 12.966], [2.082, 6.0, 12.966], [2.082, 0.0, 12.966], [2.082, 4.5, 11.493], [2.082, 7.5, 11.493], [2.082, 1.5, 11.493], [0.0, 1.5, 11.48], [0.0, 4.5, 11.48], [0.0, 7.5, 11.48], [4.163, 3.0, 9.956], [4.163, 6.0, 9.956], [4.163, 0.0, 9.956], [2.082, 0.0, 9.993], [2.082, 3.0, 9.993], [2.082, 6.0, 9.993], [2.082, 1.5, 8.404], [2.082, 4.5, 8.404], [2.082, 7.5, 8.404], [4.163, 7.5, 8.467], [4.163, 1.5, 8.467], [4.163, 4.5, 8.467], [0.0, 0.0, 7.159], [0.0, 3.0, 7.159], [0.0, 6.0, 7.159], [2.082, 6.0, 7.016], [2.082, 0.0, 7.016], [2.082, 3.0, 7.016]]}}], "notes_on_the_results": {"notes": ["in the first cell, the atoms of the sheet's second plane, which is its lowest when free, lie from 1.73 to 3.59 Å over the contact's top plane, and the barriers are means over places that differ by up to 0.40 eV", "in the second cell, the atoms of the sheet's second plane, which is its lowest when free, lie from 1.72 to 3.62 Å over the contact's top plane, and the barriers are means over places that differ by up to 0.38 eV", "a bond in the sheet has changed by over 10%, so the barriers only say where the free sheet's edges would lie"]}, "run_times": ["starting structure from the learned potential PET-MAD, 2 runs (44 to 50 atoms): 48 to 51 s each on 16 vCPUs (AMD EPYC).", "r²SCAN+rVV10 relaxation in our DFT code, 4 runs (44 to 50 atoms): 60 to 709 s each on 16 vCPUs (AMD EPYC, Intel Xeon).", "r²SCAN+rVV10 single point in our DFT code, 2 runs (44 to 50 atoms): 80 to 86 s each on 16 vCPUs (AMD EPYC).", "r²SCAN+rVV10 single points on the whole and its two parts in our DFT code, 2 runs (44 to 50 atoms): 73 to 122 s each on 16 vCPUs (AMD EPYC, Intel Xeon)."]}